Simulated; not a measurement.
{"material": "amorphous Hf₉₁Sc₉ oxynitride with 7% N", "family": "amorphous high-κ oxides", "design": {"base": "Hf", "second": "Sc", "second_percent": 9, "third": null, "third_percent": 0, "fourth": null, "fourth_percent": 0, "nitrogen": 7}, "nominal_atomic_percent": {"Hf": 31.5, "N": 4.58, "O": 60.81, "Sc": 3.12}, "method": "One cell of this glass, which learned potentials quenched from the melt and DFT then relaxed. One cell's values scatter about the glass's. Springs kept the hot anions from pairing. So fast a quench leaves more disorder than a real glass has, and the composition may really crystallise or unmix. VASP then calculated the cells in r²SCAN+rVV10 at one k-point, without spin. A cell counts as relaxed if no force is over 0.15 eV/Å. A learned potential proposes how the ions follow a strain or a field, and directions in which it slides are pinned. That can leave one cell's modulus a fifth too high. The moduli are Voigt's averages, an upper bound. Neighbours are counted within 1.32 times the cation's usual distance to its three nearest anions, and their means are over the cations. The mean bond length averages each kind of bond's median. The formation energy is from the elements' crystals and molecules, whose runs had their own cutoff and k-meshes, with no correction. The electrons' responses are plain r²SCAN's. The spectrum is of independent electrons on a finer mesh, with the empty bands raised by HSE06's shift. Tauc's line is fitted where α is 30,000 to 200,000 per cm, and no gap is given where it ends well below the cells' lowest transitions. The index is at 633 nm, from ε∞ in a finite field, with that spectrum's dispersion.", "check_against_measurements": {"summary": "Against measurements on dense films and bulk glasses of oxides and oxynitrides, this method's mean error, and its root-mean-square error in a change, were: density 1% low and 5% (45 cases); Young's modulus 18% low and 21% (29 cases); index 1% high and 3% (34 cases); dielectric constant κ 3% low and 37% (76 cases); Tauc gap 13% low and 23% (31 cases, and 1 with no value). Over amorphous materials of all sorts, they were 1% high and 2% for 50 bond lengths, and 1% high and 13% for 53 coordination numbers. No formation energy or thermal conductivity was compared.", "properties": {"density": {"bar": "met", "least_change_taken_as_resolved": "12%"}, "Young's modulus": {"bar": "missed, with an error in a change of 21% (23% among films), against a bar of 11% and 64% for predicting no change", "least_change_taken_as_resolved": "26%"}, "refractive index": {"bar": "missed, with an error in a change of 4.1% among films, against a bar of 3.5% and 19% for predicting no change", "least_change_taken_as_resolved": "7%"}, "dielectric constant κ": {"bar": "missed, with an error in a change of 37% (45% among films), against a bar of 15% and 90% for predicting no change", "least_change_taken_as_resolved": "57%"}, "Tauc gap": {"bar": "missed, with an error in a change of 23%, against a bar of 9% and 39% for predicting no change", "least_change_taken_as_resolved": "26%"}, "mean bond length": {"bar": "missed, with an error in a change of 2.7% among films, against a bar of 2% and 22% for predicting no change", "least_change_taken_as_resolved": "4%"}, "mean coordination number": {"bar": "missed, with an error in a change of 13% (15% among films), against a bar of 10% and 69% for predicting no change", "least_change_taken_as_resolved": "17%"}}}, "atoms_in_the_cell": {"Hf": 32, "N": 4, "O": 61, "Sc": 2}, "density_g_per_cm3": 9.296, "youngs_modulus_gpa": 146.672, "mean_coordination": 6.412, "mean_bond_length_angstrom": 2.105, "formation_energy_ev_per_atom": -3.587, "bulk_modulus_gpa": 144.62, "shear_modulus_gpa": 55.1, "failures": [], "structure_from_the_learned_potential": {"cubic_cell_side_angstrom": 10.719, "positions_angstrom": {"Hf": [[8.31, 5.855, 9.223], [0.435, 4.878, 1.16], [5.645, 3.015, 8.863], [9.187, 10.685, 5.291], [0.332, 8.409, 10.596], [4.057, 8.417, 5.867], [1.978, 1.066, 0.713], [9.387, 7.79, 2.479], [5.582, 1.032, 5.693], [6.952, 8.641, 7.631], [5.096, 6.114, 8.114], [3.873, 8.404, 10.436], [10.16, 8.357, 7.552], [8.372, 3.275, 1.179], [1.833, 6.242, 8.017], [6.669, 0.702, 0.242], [1.542, 10.701, 8.181], [2.296, 8.795, 2.468], [7.797, 6.527, 5.275], [6.332, 5.927, 1.904], [8.729, 0.455, 8.798], [3.217, 3.045, 6.494], [2.917, 3.746, 3.122], [10.313, 2.56, 3.67], [3.55, 5.393, 0.371], [4.8, 10.684, 8.558], [4.404, 0.527, 2.928], [8.351, 3.229, 6.964], [6.15, 3.88, 4.325], [6.887, 9.404, 3.566], [0.388, 3.412, 8.844], [1.742, 0.517, 5.159]], "N": [[1.096, 9.999, 1.065], [4.526, 1.711, 7.506], [8.65, 9.84, 7.197], [6.795, 10.185, 9.325]], "O": [[7.321, 7.687, 2.427], [4.448, 4.893, 2.194], [1.683, 4.212, 7.399], [5.808, 7.175, 6.513], [9.972, 3.761, 10.616], [6.225, 5.961, 4.009], [6.729, 7.06, 9.041], [1.74, 1.578, 6.939], [0.567, 6.932, 6.515], [8.762, 1.809, 2.558], [0.541, 8.207, 3.245], [6.935, 4.601, 8.187], [3.671, 1.321, 5.038], [9.392, 9.055, 0.883], [4.057, 4.014, 4.812], [2.889, 9.855, 6.668], [7.796, 5.437, 0.453], [9.488, 6.657, 4.216], [2.274, 7.533, 0.721], [8.954, 9.67, 3.36], [6.229, 10.649, 2.025], [4.752, 8.549, 8.598], [3.004, 10.258, 9.552], [4.974, 9.664, 4.26], [5.589, 1.994, 3.677], [10.491, 6.743, 1.102], [2.541, 10.481, 3.469], [2.253, 4.021, 1.091], [1.333, 8.172, 8.699], [6.884, 2.737, 10.703], [7.968, 4.523, 5.375], [5.615, 9.961, 6.737], [0.034, 0.535, 4.013], [3.879, 9.708, 1.363], [7.3, 0.332, 4.801], [8.489, 7.096, 7.145], [9.66, 7.412, 9.32], [3.474, 6.549, 9.357], [10.527, 10.032, 9.096], [6.481, 2.773, 5.999], [0.54, 1.886, 1.774], [1.409, 1.713, 9.599], [7.349, 1.916, 8.2], [4.432, 4.287, 7.564], [3.334, 1.94, 2.008], [3.373, 6.733, 6.842], [8.744, 0.922, 0.126], [9.864, 1.996, 8.054], [4.882, 4.494, 10.063], [9.545, 4.567, 8.046], [0.376, 10.032, 6.349], [7.045, 4.067, 2.507], [9.331, 2.078, 5.454], [7.464, 8.517, 5.226], [1.524, 5.242, 3.214], [1.24, 5.217, 9.789], [4.944, 1.344, 10.096], [2.868, 7.811, 4.304], [4.946, 7.021, 0.78], [9.844, 4.189, 2.52], [1.566, 2.679, 4.417]], "Sc": [[9.886, 0.162, 1.765], [0.982, 6.725, 4.512]]}}, "structure_relaxed_by_dft": {"cubic_cell_side_angstrom": 10.687, "positions_angstrom": {"Hf": [[8.291, 5.839, 9.185], [0.444, 4.86, 1.161], [5.629, 3.009, 8.832], [9.144, 10.612, 5.267], [0.334, 8.378, 10.572], [4.062, 8.399, 5.882], [1.992, 1.05, 0.71], [9.352, 7.753, 2.462], [5.574, 1.035, 5.672], [6.927, 8.626, 7.639], [5.094, 6.084, 8.089], [3.856, 8.38, 10.391], [10.135, 8.321, 7.534], [8.347, 3.267, 1.167], [1.842, 6.216, 7.994], [6.634, 0.705, 0.237], [1.52, 10.678, 8.164], [2.31, 8.744, 2.477], [7.761, 6.517, 5.279], [6.303, 5.911, 1.889], [8.709, 0.46, 8.785], [3.193, 3.036, 6.454], [2.913, 3.728, 3.104], [10.268, 2.555, 3.665], [3.529, 5.381, 0.362], [4.753, 10.656, 8.514], [4.382, 0.521, 2.936], [8.332, 3.217, 6.931], [6.142, 3.872, 4.308], [6.867, 9.377, 3.538], [0.385, 3.399, 8.817], [1.724, 0.51, 5.14]], "N": [[1.093, 9.965, 1.062], [4.52, 1.708, 7.464], [8.624, 9.808, 7.198], [6.759, 10.151, 9.292]], "O": [[7.29, 7.661, 2.419], [4.424, 4.892, 2.192], [1.665, 4.202, 7.369], [5.823, 7.158, 6.475], [9.953, 3.744, 10.577], [6.204, 5.947, 4.001], [6.697, 7.036, 9.036], [1.73, 1.573, 6.911], [0.568, 6.9, 6.504], [8.728, 1.807, 2.557], [0.541, 8.176, 3.214], [6.908, 4.6, 8.14], [3.66, 1.297, 5.007], [9.358, 9.036, 0.872], [4.05, 4.001, 4.798], [2.901, 9.847, 6.685], [7.785, 5.423, 0.455], [9.465, 6.649, 4.212], [2.263, 7.499, 0.721], [8.932, 9.634, 3.33], [6.206, 10.625, 2.023], [4.725, 8.516, 8.532], [2.98, 10.223, 9.536], [4.961, 9.613, 4.254], [5.575, 1.99, 3.676], [10.447, 6.714, 1.091], [2.515, 10.446, 3.451], [2.257, 3.99, 1.085], [1.328, 8.141, 8.678], [6.845, 2.741, 10.659], [7.978, 4.513, 5.342], [5.605, 9.927, 6.702], [0.02, 0.53, 3.998], [3.862, 9.695, 1.353], [7.278, 0.338, 4.769], [8.46, 7.061, 7.15], [9.624, 7.394, 9.3], [3.47, 6.539, 9.33], [10.494, 9.999, 9.075], [6.471, 2.779, 5.986], [0.551, 1.882, 1.78], [1.409, 1.711, 9.568], [7.33, 1.917, 8.178], [4.386, 4.267, 7.56], [3.331, 1.938, 2.017], [3.386, 6.706, 6.828], [8.7, 0.939, 0.133], [9.845, 1.983, 8.023], [4.898, 4.52, 10.028], [9.522, 4.554, 8.019], [0.381, 9.984, 6.329], [7.006, 4.05, 2.482], [9.289, 2.051, 5.445], [7.531, 8.524, 5.205], [1.51, 5.23, 3.182], [1.265, 5.203, 9.776], [4.904, 1.335, 10.061], [2.846, 7.802, 4.324], [4.922, 7.016, 0.784], [9.805, 4.179, 2.507], [1.562, 2.678, 4.415]], "Sc": [[9.872, 0.152, 1.773], [0.958, 6.705, 4.501]]}}, "run_times": ["melt and quench on the learned potential PET-MAD-S 1.6 (with VASP's single points, to correct its pressure), 6 runs (99 to 101 atoms): 5,706 to 10,586 s each on 4 vCPUs (AMD EPYC).", "r²SCAN+rVV10 relaxation in VASP, 6 runs (99 to 101 atoms): 314 to 1,493 s each on 16 vCPUs (AMD EPYC, Intel Xeon).", "r²SCAN response to a field in VASP, 4 runs (101 atoms): 1,482 to 2,258 s each on 16 vCPUs (AMD EPYC).", "r²SCAN+rVV10 force constants in VASP, 4 runs (101 atoms): 708 to 1,389 s each on 16 vCPUs (AMD EPYC, Intel Xeon).", "r²SCAN+rVV10 elastic constants in VASP, 6 runs (99 to 101 atoms): 970 to 2,225 s each on 16 vCPUs (AMD EPYC, Intel Xeon).", "HSE06 levels in VASP, 4 runs (101 atoms): 230 to 355 s each on 16 vCPUs (AMD EPYC).", "r²SCAN optical spectrum in VASP, 4 runs (101 atoms): 518 to 1,467 s each on 16 vCPUs (AMD EPYC, Intel Xeon)."]}